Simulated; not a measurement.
{"formula": "ZnSnO3", "space_group": "R3c", "property": "point defect", "of": {"defect": "O vacancy"}, "method": {"name": "r²SCAN supercell at one k-point, searched from several starting structures in PBEsol, corrected for its size, and set against HSE06's band edges", "program": "VASP 6.6.1, with our DFT code for the band edges and the permittivity, and pydefect 0.10.1 for the correction", "known_error": "Seven anion vacancies' levels were 0.6 eV from measured ones on average; formation energies were 0.5 eV off for Schottky and Frenkel pairs, nearly all in halides, and a like calculation of neutral oxygen vacancies was 0.8 eV off."}, "notes": ["Charges from +2 to 0 were calculated, in a supercell of 80 atoms whose images lie 10.5 Å apart. There, at one mean-value k-point, away from Γ, VASP relaxed seven defect structures with PBEsol, and then, with r²SCAN, the best at each charge that the defect held. A relaxation stops, often at its first step in the second functional, once it is predicted to gain under 4 meV more in the first or 8 meV in the second, and that gain is counted. One that runs out of steps may have up to 50 meV left. The size correction (after Kumagai and Oba) uses a static permittivity of 13 to 22 by axis.", "The remaining notes are on the crystal's structure and ground state.", "The gap of an oxide of Zn, Cd, In or tetravalent Sn in r²SCAN is often half the real one."], "caution": "Some of these results are doubtful; see the notes after them.", "structure": {"cell": {"a": 5.27, "c": 14.02}, "sites": [["Zn", "6a", 0, 0, 0], ["Sn", "6a", 0, 0, 0.2179], ["O", "18b", 0.0358, 0.3569, 0.2876]], "relaxed_in": "r²SCAN", "starting_structure": "a calculated one from the Materials Project"}, "values": {"host_band_gap_eV": 3.14, "stable_charges": null, "transition_levels": [{"charges": "+2/+1", "above_valence_band_eV": null, "below_conduction_band_eV": null}, {"charges": "+1/0", "above_valence_band_eV": null, "below_conduction_band_eV": null}], "formation_energy_with_fermi_level_at_valence_band_top_eV": {"+2": -3.5, "+1": null, "0": 1.53}, "formation_energy_with_fermi_level_in_mid_gap_eV": null, "growth_for_these_energies": {"favours_the_defect": "most", "chemical_potentials_from_elements_at_0_K_eV": {"O": -2.8}, "in_equilibrium_with": ["the phases into which the crystal would decompose, in its place", "elemental Sn", "solid ZnO from the Materials Project"]}, "opposite_growth": {"chemical_potentials_from_elements_at_0_K_eV": {"O": -1.1}, "in_equilibrium_with": ["the phases into which the crystal would decompose, in its place", "O₂ gas at 1000 K and 1 bar"], "adds_to_formation_energy_eV": 1.7}, "unpaired_electrons": {"+2": 0, "+1": 1, "0": 0}}, "ground_state": {"method": "r²SCAN", "program": "our DFT code", "energy_above_hull_meV_per_atom": 32, "magnetic_order": "none"}, "notes_on_the_results": {"notes": ["Aligned by the mean electrostatic potential, HSE06's valence-band top lies 0.94 eV below r²SCAN's, and its conduction-band bottom 0.19 eV above r²SCAN's, whose gap is 2.01 eV with the supercell's settings. These values leave out spin–orbit coupling, which hardly changes the ground state's gap. Unless it is said below, a deep level stays put while those edges move, so its depth changes by that edge's shift.", "The charges' crossing (+2/0) lies 2.52 eV above the valence-band top.", "At a charge of +2, its 2 nearest Zn (at first 1.99 to 2.33 Å away) move about 0.2 Å outwards, and its 2 nearest Sn (at first 2.04 to 2.10 Å away) move about 0.25 Å outwards. At a charge of 0, its 2 nearest Zn (at first 1.99 to 2.33 Å away) move about 0.05 Å outwards, and its 2 nearest Sn (at first 2.04 to 2.10 Å away) move by up to 0.3 Å inwards. At a charge of +1 the defect has the localised electron. 28% of its orbital is on one Sn, with 34% in all on four O nearby. The Sn's 5 bonds to O, of 1.98 to 2.06 Å, lengthen by between 0.05 and 0.11 Å. The Sn moves 0.30 Å relative to those neighbours.", "These energies put the crystal 32 meV per atom above its competing phases of other formulas, so it is taken as level with them, which narrows the chemical potentials' range or fixes them.", "The following capture's numbers are only for information, and aren't settled, since the energy of one of its two charges isn't. At a charge of +1 the defect can capture a hole from the valence-band top, which frees 2.26 eV. The atoms then move, by 4.2 amu^½ Å in mass-weighted distance, and give 1.05 eV to phonons, so the emission peaks at 1.20 eV. Of that relaxation, 0.31 eV is the correction for the cell's size, mostly for the ions' polarisation beyond it. The motion and its forces are only those within the cell. By the forces that set off that motion, the phonons' mean energy is 43 meV, and so the Huang–Rhys factor is 25. That makes the band 0.50 eV wide at half its height in the cold, and 0.61 eV at 300 K. The two states' parabolas cross 0.34 eV up, which is the classical barrier to capture without light. Any error in HSE06's gap passes into these energies.", "No run was made at a negative charge, since the search stops where PBEsol shows no level of the defect's own for more electrons, so such a state isn't ruled out.", "At a charge of +1 the electron is loosely trapped. In our tests such ones came out up to 1.1 eV deeper than in HSE06, so that charge's energy and levels aren't settled. That charge may be the lowest in mid-gap, so the energy there isn't settled.", "These numbers aren't settled, and are only for information. The charges that came out stable are +2, +1 and 0. With the Fermi level at the valence-band top, the formation energy came out at −1.25 eV at a charge of +1. A localised carrier's energy is from an orbital of the distorted cell without it, and moves with its band edge from r²SCAN to HSE06. Counted from the valence-band top, the runs put the level (+2/+1) at 2.26 eV and the level (+1/0) at 2.78 eV. In mid-gap the formation energy came out at −0.36 eV.", "O₂ is taken as no richer than at 1000 K and 1 bar, and all else is at 0 K. With the Fermi level less than 1.75 eV above the valence-band top its energy is below zero, so it would form until it had pushed the Fermi level back.", "HSE06 often makes so wide a gap too narrow, by a few tenths of an eV or, in the widest, by over 2 eV, so levels may lie further from one edge or both than is given, and one just inside the true gap may be missed. The edges' error also passes into the formation energies of charged states, and of those with a shallow or localised carrier.", "The remaining notes are on the crystal's structure and ground state.", "Only estimates put some other structures of this formula higher, so one may still be lower. They rest partly on a stored DFT result in VASP's r²SCAN+rVV10, shifted by a fit to the scale of our DFT code's r²SCAN, and partly on a structure that a learned potential relaxed, and DFT didn't."]}, "run_times": {"this_property": ["Our DFT code, r²SCAN single point (10 atoms, 108 k-points): 4 s on 4 vCPUs (AMD EPYC).", "Our DFT code, HSE06 single point (10 atoms, 108 k-points): 14 s on 16 vCPUs (Intel Xeon).", "Our DFT code, r²SCAN single point with band energies (10 atoms, 196 k-points, bands at 4 k-points): 5 s on 4 vCPUs (AMD EPYC).", "Our DFT code, r²SCAN DFPT Γ-point phonons, permittivity and Born charges with their ground state (10 atoms, 5×5×5 k-mesh, further k-points of its own for the field's response): 28 s on 16 vCPUs (AMD EPYC).", "pydefect, finite-size charge corrections, 9 runs: 2 s each on 4 vCPUs, summing to 18 s.", "Its runs, timed or not, include those on the perfect crystal, and any on an element, but not those behind its hull of competing phases."]}}